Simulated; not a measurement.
{"formula": "BiTeCl", "space_group": "P6_3mc", "property": "relaxed structure and ground state", "method": {"name": "r²SCAN", "program": "dft", "spin_orbit_shift_from": {"band gap": "r²SCAN+SOC", "formation energy": "r²SCAN+SOC"}, "in_general": "The crystal is relaxed with density functional theory in a plane-wave PAW code, using r²SCAN, a meta-GGA functional, with spin. DFT starts from a learned potential's guess (PET-MAD or PET-OMat) where that lies near the starting structure, and from the starting structure too where the guess goes far. A few collinear magnetic orders are tried wherever a moment survives, and the relaxation keeps the starting symmetry unless such an order lowers it. All this is at 0 K, for perfectly ordered crystals, without zero-point energy, spin–orbit coupling, a Hubbard U or long-range dispersion forces."}, "structure": {"cell": {"a": 4.285, "c": 13.113}, "sites": [["Bi", "2b", "1/3", "2/3", 0], ["Te", "2b", "1/3", "2/3", 0.3673], ["Cl", "2a", 0, 0, 0.1266]], "relaxed_in": "r²SCAN", "starting_structure": "a calculated one from the Materials Project", "before_relaxation": {"space_group": "P6_3mc", "cell": {"a": 4.284, "c": 13.09}, "sites": [["Bi", "2b", "1/3", "2/3", 0], ["Te", "2b", "1/3", "2/3", 0.3668], ["Cl", "2a", 0, 0, 0.126]]}}, "values": {"volume_Å3_per_atom": 34.75, "density_g_per_cm3": 5.93, "formation_energy_eV_per_atom": -0.696, "cohesive_energy_eV_per_atom": 2.65, "band_gap_eV": 1.64, "least_direct_gap_eV": 1.69, "formation_energy_with_spin_orbit_eV_per_atom": -0.616, "band_gap_with_spin_orbit_eV": 0.73, "magnetic_order": "none"}, "notes_on_the_results": {"notes": ["Relaxed BiTeCl: space group P6_3mc, 6 atoms in the primitive cell, 34.75 Å³ per atom, 5.93 g/cm³", "Neighbours: Bi has 3 Cl at 2.98 Å and 3 Te at 3.02 Å. Te has 3 Bi at 3.02 Å. Cl has 3 Bi at 2.98 Å.", "The strongest bonds, judged by their lengths, form layers, and the shortest contact between those is Te–Cl at 4.01 Å.", "Formation energy: −0.696 eV per atom, from rhombohedral Bi (space group R-3m), trigonal Te (space group P3_121) and Cl₂ molecules.", "Magnetism: no moments survive from a start with parallel spins.", "Band gap (r²SCAN): 1.64 eV, indirect, from a point near k = (0.07, 0, 0) to Γ. At their nearest, the two edges' k-points lie 0.11 Å⁻¹ apart. The least direct gap is 1.69 eV, at Γ. Here k is in the reciprocal axes of the conventional cell.", "Band gap in r²SCAN, with spin–orbit coupling: 0.73 eV, against 1.64 eV without it. With it the least direct gap is 0.80 eV.", "In r²SCAN the coupling raises the formation energy by 0.080 eV per atom, to −0.616."]}, "run_times": {"this_calculation": ["r²SCAN single point, 2 runs (6 atoms): 5 s (50 k-points) and 8 s (54 k-points, spin-polarised) on 4 vCPUs (AMD EPYC).", "r²SCAN relaxation, 2 runs (6 atoms): 12 s (54 k-points, 7 steps) and 16 s (243 k-points, 4 steps) on 4 vCPUs (AMD EPYC).", "r²SCAN single point with band energies, 3 runs (6 atoms, 54 k-points): from 5 s (bands at 13 k-points) to 10 s (bands at 49 k-points) on 4 vCPUs (AMD EPYC), summing to 21 s.", "r²SCAN+SOC single point with band energies (6 atoms, 50 k-points, bands at 10 k-points): 12 s on 4 vCPUs (AMD EPYC).", "r²SCAN+SOC single point with band energies (6 atoms, 50 k-points, with a search for the band edges over many further k-points): 7 s on 16 vCPUs (AMD EPYC).", "Together these used 6.8 vCPU-minutes."]}}